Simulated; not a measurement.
{"formula": "CrNi9Al2", "space_group": "P4/mmm", "property": "magnetocrystalline anisotropy and orbital moments", "method": {"name": "r²SCAN with spin–orbit coupling, in the projected form, by second variation, summed by tetrahedra", "program": "dft", "known_error": "On 20 ferromagnetic metals in our tests, given their measured structures and orders, it had the measured easy direction for 16 and the anisotropy constant within a factor of two for 10, but another order can reverse its sign. r²SCAN has no unique form for spins that can tilt. On 60 random magnets with small cells, in the DFT code but with smearing, older PAW data and coarser k-meshes, the spin–orbit part in its multicollinear form, which we trust less, differed from the projected form's by a median of 21%, and had the other sign for 6. In the projected form, second variation came within 10% of self-consistent runs for 56 of the 58 of those that had both."}, "notes": ["The anisotropy is for 0 K, and includes the dipolar energy. We haven't tested the orbital moments against measurements.", "An element's sites are numbered as they come in the structure.", "The remaining notes are on the crystal's structure and ground state.", "r²SCAN puts the magnetic metals Cr, Fe and Co too low in energy beside many of their compounds, so one that has been made can seem unstable, most of all where that element is among its competing phases.", "r²SCAN can give a metal moments that are too large, or that the real one lacks, and can choose the wrong order."], "structure": {"cell": {"a": 3.523, "c": 10.562}, "sites": [["Cr", "1a", 0, 0, 0], ["Ni", "1c", 0.5, 0.5, 0], ["Ni", "2e", 0, 0.5, 0.5], ["Ni", "2h", 0.5, 0.5, 0.3333], ["Ni", "4i", 0, 0.5, 0.1654], ["Al", "2g", 0, 0, 0.3346]], "relaxed_in": "r²SCAN", "starting_structure": "a calculated one, made by putting other elements into a structure from the Materials Project or the Crystallography Open Database and relaxing it with the learned potential PET-OMat"}, "values": {"anisotropy_constant_MJ_per_m3": 0.23, "anisotropy_energy_meV_per_magnetic_atom": 0.19, "easy_axis": "c", "direction_is_clear_of_the_k_point_error": true, "orbital_moments_μB": {"spins along c": {"Cr": 0.002, "Ni1": 0.019, "Ni2": 0.019, "Ni3": 0.015, "Ni4": 0.024}, "spins along a": {"Cr": -0.003, "Ni1": 0.013, "Ni2": 0.019, "Ni3": 0.023, "Ni4": 0.02}}}, "ground_state": {"method": "r²SCAN", "program": "dft", "energy_above_hull_meV_per_atom": 4, "magnetic_order": "ferrimagnetic"}, "notes_on_the_results": {"notes": ["Spin–orbit coupling is added to the collinear state by second variation. In r²SCAN the spin moments within atomic spheres are Cr 2.28, Ni1 −0.08, Ni2 −0.33, Ni3 −0.32, Ni4 −0.25 μB. The magnetic atoms are taken to be those of Cr.", "The easy axis is c. Spins at right angles to it, along a, cost 0.191 meV per magnetic atom more, so K = 0.233 MJ/m³, to within about 0.079 from the k-points and how they are summed.", "In meV per magnetic atom, the energy along a less that along c is made of +0.107 from spin–orbit coupling in second variation with smearing, +0.129 from removing the smearing and −0.046 from the dipolar fields between the atoms (without a sample's shape). Half the change in each element's spin–orbit energy is Cr −0.029, Ni +0.134, Al −0.001. That splits what two elements cause together equally between them, and would add up to the first part if second order were exact. The shares leave out what removing the smearing adds, so they are at best a rough guide to which element causes the anisotropy.", "Orbital moments are means over a site's atoms, projected on orthogonalised (Löwdin) atomic orbitals, in second variation, and positive where parallel to the atom's spin.", "The dipolar part is summed over the spin density of the run without spin–orbit coupling. It leaves out each atom's field on itself, taking an atom to be all the points that lie nearest to it. With touching spheres as the atoms, it would be −0.045 meV per magnetic atom, in place of −0.046.", "In its projected form, r²SCAN sees the spin density only along the direction that is being tested, so a tilt of the spins away from that direction has no exchange field.", "The finest k-mesh has 7,776 points. The directions' energies are summed on it by tetrahedra, which have no smearing but converge more slowly with the k-mesh. The density, the spin and orbital moments and the elements' shares have a Gaussian smearing of 0.1 eV. The PAW data and the cutoff, of 528 eV, are the defaults of the DFT code."]}, "run_times": {"this_property": ["r²SCAN single point (12 atoms, 288 k-points, spin-polarised): 52 s on 4 vCPUs (Intel Xeon).", "NumPy and SciPy, dipolar sum over the spin density: 8 s on 4 vCPUs (Intel Xeon).", "r²SCAN single point with force-theorem magnetic anisotropy, continued from the converged state, 2 runs (12 atoms, 288 k-points, spin-polarised): 7.5 min (2,304-point k-mesh for the non-self-consistent bands) and 19 min (7,776-point k-mesh for the non-self-consistent bands) on 4 vCPUs (Intel Xeon).", "Together these used 1.8 vCPU-hours."]}}